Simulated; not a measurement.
{"formula": "Al3CrO6", "space_group": "R3", "property": "magnetic ground state among collinear orders", "method": {"name": "r²SCAN+U (U = 1 eV on Cr)", "program": "dft", "known_error": "On oxides and halides with a U in our tests, it told rightly whether a magnet has a net moment or is an antiferromagnet in 158 of 184, missed measured ordered moments by 0.3 μB on average, and gave an order to 10 of 11 that really have none. Its competing phases and elements may have used any of our builds. Put on one zero, their energies agreed within 0.13 meV per atom in nine of ten, but about one magnetic run in fifty ended in another state."}, "notes": ["The moments are spins alone, and a site's is that within a sphere whose radius is about 0.4 of its atom's shortest bond.", "In our tests on oxides, the gap in r²SCAN with a U missed measured ones by 0.5 eV on average, and was about as often too wide as too narrow."], "caution": "Some of these results are doubtful; see the notes after them.", "structure": {"cell": {"a": 4.823, "c": 13.136}, "sites": [["Al", "3a", 0, 0, 0], ["Al", "3a", 0, 0, 0.2021], ["Al", "3a", 0, 0, 0.4986], ["Cr", "3a", 0, 0, 0.7007], ["O", "9b", 0.0039, 0.6901, 0.5993], ["O", "9b", 0.0147, 0.3066, 0.1021]], "relaxed_in": "r²SCAN+U (U = 1 eV on Cr)", "starting_structure": "a calculated one from the Materials Project"}, "values": {"magnetic_order": "antiferromagnetic", "kind_of_order_is_decided_in_this_method": true, "net_moment_μB_per_formula_unit": 0.0, "site_moments_μB": {"Cr": [2.42, -2.42]}, "list_of_orders": [{"order": "the ground state's order (spins opposed in 2/3 of the Cr–Cr pairs at 4.82 Å and 2/3 at 5.19 Å)", "energy_meV_per_magnetic_atom": -1.6}, {"order": "spins opposed in 2/3 of the Cr–Cr pairs at 4.82 Å and 1/3 at 5.19 Å", "energy_meV_per_magnetic_atom": -1.5}, {"order": "spins opposed in none of the Cr–Cr pairs at 4.82 Å and all at 5.19 Å", "energy_meV_per_magnetic_atom": -0.1}, {"order": "parallel spins", "energy_meV_per_magnetic_atom": 0}]}, "ground_state": {"method": "r²SCAN+U", "program": "dft", "energy_above_hull_meV_per_atom": 16}, "notes_on_the_results": {"notes": ["By their coarse meshes of k-points, the list's energies can be several meV off.", "Spins are opposed in 2/3 of the Cr–Cr pairs at 4.82 Å and in 2/3 at 5.19 Å. The spins form alternating (012) layers, 3.5 Å apart.", "This is the lowest state found from five collinear starts. The list's distances and energies, per Cr, are from rougher runs with fewer k-points, on the structure relaxed from parallel spins. With the full k-points, and relaxed only where that promised a gain, this state lies 1.6 meV per Cr below parallel spins. Relaxing this order promised next to no gain, so its structure is the one to which the parallel start relaxed. The list leaves out the state without moments, which lies at +3333."]}}